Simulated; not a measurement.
{"subject": "InAs with Sn on 1.56% of the As sites (2.8×10²⁰ cm⁻³)", "series": ["Dopants on 1.56% of the As sites of InAs (2.8×10²⁰ cm⁻³)", "Sn on As in InAs"], "host": {"name": "InAs", "space_group": "F-43m", "conventional_vectors_ang": {"a": [6.082, 0.0, 0.0], "b": [0.0, 6.082, 0.0], "c": [0.0, 0.0, 6.082]}, "about": "Its lattice was relaxed beforehand in our DFT code, with r²SCAN+rVV10.", "conduction_edge_at": "Γ", "valence_edge_at": "Γ"}, "cell": {"about": "One neutral dopant in a periodic cell with the undoped lattice, so the dopants form an ordered array, all of them substitutional, with no pairs, clusters or compensating defects. It doesn't show whether so much can be dissolved, or how much of it would be active in a real sample. In particular, one neutral dopant can't form a negative DX centre by taking another's electron.", "formula": "In64As63Sn", "nearest_dopants_apart_ang": 17.2, "vectors_ang": [[0.0, 12.165, 12.165], [12.165, 0.0, 12.165], [12.165, 12.165, 0.0]]}, "structure": {"method": "r²SCAN in VASP 6.6.1 (our patched build), on a k-mesh of 3×3×3, through Γ, with our own optimiser. PBEsol first relaxed 6 starts with no symmetry in a cell of 64 atoms: the dopant on its site, with its neighbours moved out or in, with a bond broken in either of two ways, and shaken. r²SCAN then relaxed the lowest few there, each with the symmetry that it nearly had, and the best once more with no symmetry and a bond stretched. The lowest, and up to three others that might be lower at this concentration, were then relaxed in this cell. A form with less symmetry is taken only if it's lower by about 0.03 eV. In r²SCAN, a dopant whose valence differs from the replaced atom's began with a moment, and unless one is given lost it, or was lower without it. A hybrid's own relaxation, which wasn't run, might trap a carrier that this leaves free.", "site": "As site, beside 4 In", "point_group": "-43m", "keeps_the_site's_symmetry": true, "dopant's_move_ang": 0.0, "bonds_ang": ["In 2.727", "In 2.727", "In 2.727", "In 2.727"], "the_replaced_atom's_bonds_ang": ["In 2.634", "In 2.634", "In 2.634", "In 2.634"], "atoms_near_the_dopant_ang": ["Sn 0.000 0.000 0.000", "In -1.574 1.574 1.574", "In 1.574 -1.574 1.574", "In -1.574 -1.574 -1.574", "In 1.574 1.574 -1.574"]}, "lattice_strain": {"method": "r²SCAN in VASP 6.6.1 (our patched build): the doped cell's stress, less the undoped cell's and corrected for the plane waves' cutoff and the forces left on its atoms, over the host's stiffness. This is the strain that would free the cell, to first order, averaged over the dopant's orientations. It includes the free carriers' own effect. The bands below are at the undoped lattice, and the gap's further change is the undoped host's under this strain, in r²SCAN.", "known_error": "Against measured lattices, for 17 dopants in Si, Ge, diamond, GaAs, GaSb and two oxides, the median error in the strain over the dopants' density was 0.25 Å³, or 9%, with every sign right, which passed our check. In those oxides, Nb's in SrTiO₃ was 1% too large, and Sn's in In₂O₃ 37% too small. It has no layered host.", "mean_linear_strain_percent": 0.121, "linear_strain_over_the_dopants'_density_ang3": 4.36, "gap's_further_change_eV": -0.02}, "bands": {"method": "Each method is a self-consistent run in VASP 6.6.1 (our patched build) on the structure above, with a Gaussian smearing of 0.08 eV and no spin–orbit coupling. Our own script unfolds its orbitals by projecting them on the host's Bloch states. A doped cell's band edge is where most of the weight of the host's edge state has gone, so the dopant's own states may lie in the gap beyond it. Where the dopant splits degenerate states, an edge or valley is the mean of those that fold onto one k-point of the cell. Changes are from the same cell with no dopant, and an edge's own shift is against the mean potential at the cores of the host's atoms beyond the dopant's neighbours. A share on an atom is that of the weight within all the atoms' spheres. Carriers count as free where over half of their orbital (or 35%, if that gives a whole number of them) lies on the host's few states nearest the edge, or nearly all on its nearest dozen, and the edge itself holds some. Two filled orbitals that share one such state evenly count as one. The plane waves reach 330 eV, with the PAW files As_GW, In_d_GW and Sn_d. Levels are from the doped cell's valence edge, and their ranges are over the k-points that were run. The dopant's own are the states with over a quarter of their weight on it, within the energies that were looked at. For these levels, an edge that isn't well defined is taken as the undoped cell's, aligned by the potential at the cores, or, in a cell with no free carriers or partly filled band, as its lowest empty level, if that is higher.", "known_error": "Which of a dopant's carriers are bound, and its own levels, weren't checked against measurements, and one dopant in a cell can't be a mixture of charge states. Mo on 6.25% of In₂O₃'s In sites has no free electrons here in HSE06, though measured Mo-doped films have 2 to 5×10²⁰ cm⁻³. In our tests on F in ZnO and Al in Si, a cutoff of 620 eV with finer grids moved the meta-GGAs' change of gap, Fermi level and mass by at most 1%. For Al in 54 atoms of Si, a finer k-mesh moved HSE06's by 3%, 1% and under 1%. The array's shape matters. For 147 dopants in two shapes of cell, scaled to one concentration, r²SCAN's change of gap differed by a median of 0.012 eV (28% of it), and for one in ten by over 0.04 eV, or more than its own size. ", "r²SCAN, a meta-GGA": {"k_mesh": "3×3×3, through Γ", "spin": "It was started with a moment, and lost it.", "outcome": "The dopant mixes so strongly with the host's valence band that its holes are neither clearly free nor clearly bound, so they are given no number, Fermi level or mass.", "conduction_edge": {"shift_eV": 0.048, "weight_kept_percent": 98, "on_the_dopant_percent": 0.5}, "valence_edge": {"note": "It isn't well defined, since the dopant spreads its weight over levels that lie well apart.", "split_between": [{"shift_eV": -0.226, "weight_percent": 28}, {"shift_eV": 0.147, "weight_percent": 71}]}, "valence_band_at_the_level_that_one_hole_for_each_dopant_would_reach": {"slope_over_the_undoped_band's": 0.85, "at_each_pair_of_k_points": [0.87, 0.85, 0.85, 0.85], "with_only_the_seven_nearest_put_down_to_the_array": 0.8, "with_the_array's_own_slowing": 0.67, "weight_kept_percent": 60, "on_the_dopant_percent": 14.0, "mostly_in_its_shell": "p", "on_the_replaced_atom_when_undoped_percent": 1.2}, "impurity_bands_in_the_gap": [{"mean_eV": 0.06, "range_eV": [0.01, 0.15], "filled_percent": 71, "on_the_dopant_percent": 14, "on_its_neighbours_percent": 12, "can_hold_electrons": 2}], "energies_looked_at_eV": [-1.0, 2.9], "notes": ["It may also have a state with a moment, as another method does. Their energies weren't compared."]}, "TASK, a meta-GGA made for band gaps": {"k_mesh": "3×3×3, through Γ", "spin": "It was started with a moment, and lost it.", "outcome": "The dopant mixes so strongly with the host's valence band that its holes are neither clearly free nor clearly bound, so they are given no number, Fermi level or mass.", "conduction_edge": {"shift_eV": 0.046, "weight_kept_percent": 98, "on_the_dopant_percent": 0.5}, "valence_edge": {"note": "It isn't well defined, since the dopant spreads its weight over levels that lie well apart.", "split_between": [{"shift_eV": -0.226, "weight_percent": 31}, {"shift_eV": 0.171, "weight_percent": 68}]}, "valence_band_at_the_level_that_one_hole_for_each_dopant_would_reach": {"slope_over_the_undoped_band's": 0.82, "at_each_pair_of_k_points": [0.83, 0.81, 0.82, 0.82], "with_only_the_seven_nearest_put_down_to_the_array": 0.76, "with_the_array's_own_slowing": 0.62, "weight_kept_percent": 56, "on_the_dopant_percent": 15.0, "mostly_in_its_shell": "p", "on_the_replaced_atom_when_undoped_percent": 1.2}, "impurity_bands_in_the_gap": [{"mean_eV": 0.08, "range_eV": [0.03, 0.17], "filled_percent": 72, "on_the_dopant_percent": 16, "on_its_neighbours_percent": 13, "can_hold_electrons": 2}], "energies_looked_at_eV": [-1.1, 3.4], "notes": ["It may also have a state with a moment, as another method does. Their energies weren't compared."]}, "LAK, a meta-GGA made for gaps and bonding": {"k_mesh": "3×3×3, through Γ", "spin": "It was started with a moment, and the array's moments are all parallel. An edge's level is the two spins' mean.", "outcome": "The dopant mixes so strongly with the host's valence band that its holes are neither clearly free nor clearly bound, so they are given no number, Fermi level or mass.", "conduction_edge": {"shift_eV": 0.045, "weight_kept_percent": 98, "on_the_dopant_percent": 0.5, "minority_spin_over_majority_eV": 0.002}, "valence_edge": {"note": "It isn't well defined, since the dopant spreads its weight over levels that lie well apart.", "split_in_the_minority_spin_between": [{"shift_eV": -0.19, "weight_percent": 37}, {"shift_eV": 0.189, "weight_percent": 62}]}, "valence_band_at_the_level_that_one_hole_for_each_dopant_would_reach": {"slope_over_the_undoped_band's": 0.81, "at_each_pair_of_k_points": [0.82, 0.81, 0.81], "with_only_the_seven_nearest_put_down_to_the_array": 0.75, "with_the_array's_own_slowing": 0.61, "weight_kept_percent": 53, "on_the_dopant_percent": 16.0, "mostly_in_its_shell": "p", "on_the_replaced_atom_when_undoped_percent": 1.1}, "impurity_bands_in_the_gap": [{"spin": "majority", "mean_eV": 0.08, "range_eV": [0.03, 0.16], "filled_percent": 79, "on_the_dopant_percent": 16, "on_its_neighbours_percent": 14, "can_hold_electrons": 1}, {"spin": "minority", "mean_eV": 0.11, "range_eV": [0.07, 0.19], "filled_percent": 63, "on_the_dopant_percent": 18, "on_its_neighbours_percent": 15, "can_hold_electrons": 1}], "energies_looked_at_eV": [-1.0, 3.2]}, "no_result": {"HSE06": "It wasn't run in this cell."}}, "run_times": ["PBEsol relaxation of a doped cell in VASP, 6 runs (64 atoms): 276 to 466 s each on 8 vCPUs (AMD EPYC, Intel Xeon).", "r²SCAN relaxation of a doped cell in VASP, 4 runs (64 to 128 atoms): 428 to 4,691 s each on 32 vCPUs (AMD EPYC, Intel Xeon).", "r²SCAN bands of the doped cell in VASP, 2 runs (128 atoms): 3,793 to 5,186 s each on 32 vCPUs (Intel Xeon).", "r²SCAN bands of the undoped cell in VASP (128 atoms): 4,623 s on 32 vCPUs (AMD EPYC).", "r²SCAN bands of the undoped cell with carriers in a uniform background in VASP (128 atoms): 4,139 s on 32 vCPUs (AMD EPYC).", "TASK bands of the doped cell in VASP (128 atoms): 6,523 s on 32 vCPUs (Intel Xeon).", "TASK bands of the undoped cell in VASP (128 atoms): 3,340 s on 32 vCPUs (AMD EPYC).", "TASK bands of the undoped cell with carriers in a uniform background in VASP (128 atoms): 4,563 s on 32 vCPUs (AMD EPYC).", "LAK bands of the doped cell in VASP (128 atoms): 7,888 s on 32 vCPUs (AMD EPYC).", "LAK bands of the undoped cell in VASP (128 atoms): 2,325 s on 32 vCPUs (AMD EPYC).", "LAK bands of the undoped cell with carriers in a uniform background in VASP (128 atoms): 3,383 s on 32 vCPUs (AMD EPYC).", "r²SCAN stress of the doped cell in VASP (128 atoms): 8,053 s on 32 vCPUs (AMD EPYC).", "r²SCAN stress of the undoped cell in VASP (128 atoms): 3,291 s on 32 vCPUs (AMD EPYC)."]}